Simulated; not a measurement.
{"formula": "PdTaF6", "space_group": "I4/mmm", "property": "Bader charges", "method": {"name": "r²SCAN, with Bader's analysis of the density", "program": "our DFT code", "known_error": "In our tests on over 100 crystals, our DFT code's and VASP's mean charges of an element differed by 0.01 e in the median, and by about 0.3 e at most, in perchlorates, where our DFT code's match a calculation with all the electrons."}, "notes": ["A Bader charge is not an oxidation state: in a salt it's usually smaller, and in an alloy it also counts how the atoms share the space.", "Our own script averages the atoms' charges, and gives any maximum of the density on a bond between two like atoms of a non-metal or metalloid to those atoms.", "The values leave out spin–orbit coupling.", "The remaining notes are on the crystal's structure and ground state.", "r²SCAN can choose the wrong magnetic order, or give one to a crystal that really has none."], "caution": "The crystal's structure or ground state is in some doubt; see the notes after the results.", "values": {"mean_charges_e": {"Pd": 0.88, "Ta": 3.28, "F": -0.69}, "mean_basin_volumes_Å3": {"Pd": 21.4, "Ta": 8.7, "F": 16.3}}, "structure": {"cell": {"a": 6.246, "c": 8.263}, "sites": [["Pd", "2a", 0, 0, 0], ["Ta", "2b", 0, 0, 0.5], ["F", "4e", 0, 0, 0.2676], ["F", "8h", 0.2848, 0.2848, 0]], "relaxed_in": "r²SCAN", "starting_structure": "a calculated one from the Alexandria database"}, "ground_state": {"method": "r²SCAN", "program": "our DFT code", "energy_above_hull_meV_per_atom": 103, "magnetic_order": "ferromagnetic", "kind_of_order_is_decided_in_this_method": false}, "notes_on_the_results": {"notes": ["The basins leave out 21% of the cell, where the density is under 0.001 electrons per bohr³.", "The remaining notes are on the crystal's structure and ground state.", "The crystal's relaxation began in space group Fm-3m with 8 atoms in the primitive cell, and didn't keep that symmetry.", "The magnetic order is undecided, since the lowest states are too close to rank with confidence.", "The gap depends on the order: in r²SCAN and on the same k-points, another state, with opposed spins and no net moment, has a gap that is 0.06 eV wider.", "Without a U, the gap in r²SCAN of a compound with moments on an open d shell can be several times too narrow."]}, "run_times": {"this_property": ["Our DFT code, r²SCAN single point with Bader charges (8 atoms, 6×6×6 k-mesh, spin-polarised): 20 s on 4 vCPUs (AMD EPYC)."]}}